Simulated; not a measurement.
{"formula": "ScAg2Au8", "space_group": "C2/m", "property": "Bader charges", "method": {"name": "r²SCAN, with Bader's analysis of the density", "program": "our DFT code", "known_error": "In our tests on over 100 crystals, our DFT code's and VASP's mean charges of an element differed by 0.01 e in the median, and by about 0.3 e at most, in perchlorates, where our DFT code's match a calculation with all the electrons."}, "notes": ["Sites are numbered by element in the order of the structure's list, and are given only where an element's atoms differ by 0.05 e or more.", "A Bader charge is not an oxidation state: in a salt it's usually smaller, and in an alloy it also counts how the atoms share the space.", "Our own script averages the atoms' charges, and gives any maximum of the density on a bond between two like atoms of a non-metal or metalloid to those atoms.", "Electrons between the atoms, as in an electride, count as an atom's unless the density has a maximum there.", "The values leave out spin–orbit coupling."], "values": {"mean_charges_e": {"Sc": 1.73, "Ag": 0.25, "Au": -0.28}, "charges_of_unlike_sites_e": {"Au1": -0.24, "Au2": -0.24, "Au3": -0.33, "Au4": -0.31}, "mean_basin_volumes_Å3": {"Sc": 10.0, "Ag": 15.7, "Au": 19.1}}, "structure": {"cell": {"a": 14.979, "b": 4.105, "c": 6.54, "beta": 105.44}, "sites": [["Sc", "2a", 0, 0, 0], ["Ag", "4i", 0.2756, 0, 0.3664], ["Au", "4i", 0.092, 0, 0.4488], ["Au", "4i", 0.1809, 0, 0.9136], ["Au", "4i", 0.3637, 0, 0.8189], ["Au", "4i", 0.4556, 0, 0.2712]], "relaxed_in": "r²SCAN", "starting_structure": "a calculated one from the Alexandria database"}, "ground_state": {"method": "r²SCAN", "program": "our DFT code", "energy_above_hull_meV_per_atom": 14, "magnetic_order": "none"}, "run_times": {"this_property": ["Our DFT code, r²SCAN single point with Bader charges (11 atoms, 450 k-points): 16 s on 16 vCPUs (AMD EPYC)."]}}